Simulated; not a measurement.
{"formula": "C8H12Br2Se", "space_group": "C2/c", "property": "Bader charges", "method": {"name": "r²SCAN+rVV10, with Bader's analysis of the density", "program": "our DFT code", "known_error": "In our tests on over 100 crystals, our DFT code's and VASP's mean charges of an element differed by 0.01 e in the median, and by about 0.3 e at most, in perchlorates, where our DFT code's match a calculation with all the electrons."}, "notes": ["Sites are numbered by element in the order of the structure's list, and are given only where an element's atoms differ by 0.05 e or more.", "A Bader charge is not an oxidation state: in a salt it's usually smaller, and in an alloy it also counts how the atoms share the space.", "Our own script averages the atoms' charges, and gives any maximum of the density on a bond between two like atoms of a non-metal or metalloid to those atoms.", "The remaining notes are on the crystal's structure and ground state.", "In a crystal of molecules, the gap in r²SCAN+rVV10 was typically 35 to 45% narrower than by G₀W₀ in our tests."], "values": {"mean_charges_e": {"C": -0.02, "H": 0.04, "Se": 0.15, "Br": -0.23}, "charges_of_unlike_sites_e": {"C1": 0.02, "C2": 0.03, "C3": -0.13, "C4": 0.0, "H1": 0.03, "H2": 0.01, "H3": 0.02, "H4": 0.03, "H5": 0.08, "H6": 0.07}, "mean_basin_volumes_Å3": {"C": 7.9, "H": 6.3, "Se": 27.5, "Br": 36.0}}, "structure": {"cell": {"a": 12.643, "b": 10.085, "c": 7.565, "beta": 96.05}, "sites": [["C", "8f", 0.0218, 0.2236, 0.0132], ["C", "8f", 0.075, 0.1507, 0.4265], ["C", "8f", 0.0887, 0.3043, 0.1532], ["C", "8f", 0.1427, 0.2347, 0.3152], ["H", "8f", 0.0054, 0.2917, 0.5943], ["H", "8f", 0.05, 0.0611, 0.3531], ["H", "8f", 0.0734, 0.1508, 0.9573], ["H", "8f", 0.125, 0.1172, 0.5448], ["H", "8f", 0.1478, 0.3607, 0.0897], ["H", "8f", 0.1897, 0.3068, 0.3969], ["Se", "4e", 0, 0.4425, 0.25], ["Br", "8f", 0.2427, 0.3854, 0.7649]], "relaxed_in": "r²SCAN+rVV10", "starting_structure": "a measured one from the Crystallography Open Database"}, "ground_state": {"method": "r²SCAN+rVV10", "program": "our DFT code", "energy_above_hull_meV_per_atom": 82, "magnetic_order": "none"}, "run_times": {"this_property": ["Our DFT code, r²SCAN+rVV10 single point with Bader charges (46 atoms, 80 k-points): 30 s on 16 vCPUs (Intel Xeon)."]}}